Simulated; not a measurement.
{"series": "A free film of a compound in the phase polar orthorhombic (Pca2₁) with (011) faces, 4 layers of cations thick, at its crystal's own lattice, bare", "what_changes": "the compound", "about": "These values are gathered from the members' own records, and the series may have further members that aren't given here. A pair of members is compared in the methods that have both. The methods disagree on it if two put it in opposite orders, each by more than any stated margin, and it's otherwise too close to tell if one is within that margin. Signs are counted likewise. A percentage is null where the mean size is within the margin. Agreement between methods doesn't show that they're right.", "quantities": [{"quantity": "the film's energy over the compound's usual crystal, in meV per cation", "methods_and_checks": ["Single points, in VASP unless another code is named, on r²SCAN+rVV10 structures that the learned potential PET-MAD searched, at 0 K with static nuclei. One-shot HSE06 is HSE06's energy and levels on r²SCAN+rVV10's orbitals, without self-consistency. r²SCAN+rVV10's bare surface energies, as means over Wulff shapes, against 17 measured on oxides, nearly all by calorimetry on powders: 28% off on average (our mark is 25%), and 7 are too large in size; the changes between them are 79% off (mark 50%), and 37 of 49 go the right way. This missed our marks. The measurements disagree too: monoclinic ZrO2 has 3.45 J/m² by its heat of solution (Radha et al., 2009), and 1.93 by that of adsorbing water (Drazin and Castro, 2015). r²SCAN+rVV10's shifts of the outer atoms, against 18 from diffraction on TiO2, Al2O3, MgO and ZnO: 64% off on average (our mark is 40%), and 12 are too large in size; 16 of 18 have the right sign. This missed our marks. A search with twice the effort, from another seed, found a lower form, by over 0.02 J/m², in 0 of 40 bare films that keep their phase. The largest gain was 0.00 J/m², or 0% of their mean surface energy. The records give the forms so found, but a film with no such start may have missed as much."], "members": [{"member": "HfO2", "note": "A film that we count as having left this phase is 0.54 J/m² lower in r²SCAN+rVV10. Its faces have over 11 μC/cm² of uncancelled charge. Any faces with which it leaves its phase are passed over, so its faces needn't be those that it has at other thicknesses.", "r²SCAN+rVV10": 1276.4, "r²SCAN": 1145.3, "PBEsol": 1072.3, "LDA": 1206.2, "one-shot HSE06": 1067.7, "HSE06": 1064.7}, {"member": "ZrO2", "note": "It has left its phase, as it was cut.", "r²SCAN+rVV10": 871.9, "r²SCAN": 749.1, "PBEsol": 689.6, "LDA": 807.9, "one-shot HSE06": 694.5, "HSE06": 692.0}, {"member": "Hf0.5Zr0.5O2", "note": "A film that we count as having left this phase is 0.52 J/m² lower in r²SCAN+rVV10. Its faces have over 11 μC/cm² of uncancelled charge. Any faces with which it leaves its phase are passed over, so its faces needn't be those that it has at other thicknesses.", "r²SCAN+rVV10": 1222.2, "r²SCAN": 1094.6, "PBEsol": 1031.8, "LDA": 1166.2, "one-shot HSE06": 1028.6, "HSE06": 1027.4}], "agreement": {"margin": 3.0, "all methods": {"on_each_member's_sign": {"agree": 3, "disagree": 0}, "on_each_pair's_order": {"agree": 3, "disagree": 0}}, "r²SCAN against r²SCAN+rVV10": {"on_each_member's_sign": {"agree": 3, "disagree": 0}, "on_each_pair's_order": {"agree": 3, "disagree": 0}, "mean_difference": -127.0, "mean_absolute_difference_as_percent_of_the_mean_size": 11.3, "mean_absolute_difference_in_changes_between_members_as_percent_of_their_mean_size": 2.1}, "PBEsol against r²SCAN+rVV10": {"on_each_member's_sign": {"agree": 3, "disagree": 0}, "on_each_pair's_order": {"agree": 3, "disagree": 0}, "mean_difference": -192.0, "mean_absolute_difference_as_percent_of_the_mean_size": 17.1, "mean_absolute_difference_in_changes_between_members_as_percent_of_their_mean_size": 5.4}, "LDA against r²SCAN+rVV10": {"on_each_member's_sign": {"agree": 3, "disagree": 0}, "on_each_pair's_order": {"agree": 3, "disagree": 0}, "mean_difference": -63.4, "mean_absolute_difference_as_percent_of_the_mean_size": 5.6, "mean_absolute_difference_in_changes_between_members_as_percent_of_their_mean_size": 3.5}, "one-shot HSE06 against r²SCAN+rVV10": {"on_each_member's_sign": {"agree": 3, "disagree": 0}, "on_each_pair's_order": {"agree": 3, "disagree": 0}, "mean_difference": -193.0, "mean_absolute_difference_as_percent_of_the_mean_size": 17.2, "mean_absolute_difference_in_changes_between_members_as_percent_of_their_mean_size": 7.7}, "HSE06 against r²SCAN+rVV10": {"on_each_member's_sign": {"agree": 3, "disagree": 0}, "on_each_pair's_order": {"agree": 3, "disagree": 0}, "mean_difference": -195.0, "mean_absolute_difference_as_percent_of_the_mean_size": 17.4, "mean_absolute_difference_in_changes_between_members_as_percent_of_their_mean_size": 7.9}}}, {"quantity": "the film's gap, in eV", "methods_and_checks": ["Single points, in VASP unless another code is named, on r²SCAN+rVV10 structures that the learned potential PET-MAD searched, at 0 K with static nuclei. One-shot HSE06 is HSE06's energy and levels on r²SCAN+rVV10's orbitals, without self-consistency. The crystals' ionisation energies in HSE06, one-shot or self-consistent, against 9 from photoemission on oxides and GaN: 7% off on average (our mark is 10%), and 3 are too large in size; the changes between them are 71% off (mark 50%), and 24 of 27 go the right way. This missed our marks. A search with twice the effort, from another seed, found a lower form, by over 0.02 J/m², in 0 of 40 bare films that keep their phase. The largest gain was 0.00 J/m², or 0% of their mean surface energy. The records give the forms so found, but a film with no such start may have missed as much. One-shot gaps are wider than self-consistent ones by 10% in TiO2, 32% in CeO2, and within 5% of them in our other compounds that had both."], "members": [{"member": "HfO2", "note": "A film that we count as having left this phase is 0.54 J/m² lower in r²SCAN+rVV10. Its faces have over 11 μC/cm² of uncancelled charge. Any faces with which it leaves its phase are passed over, so its faces needn't be those that it has at other thicknesses.", "r²SCAN+rVV10": 4.03, "one-shot HSE06": 5.01, "HSE06": 4.85}, {"member": "ZrO2", "note": "It has left its phase, as it was cut.", "r²SCAN+rVV10": 4.1, "one-shot HSE06": 5.28, "HSE06": 5.19}, {"member": "Hf0.5Zr0.5O2", "note": "A film that we count as having left this phase is 0.52 J/m² lower in r²SCAN+rVV10. Its faces have over 11 μC/cm² of uncancelled charge. Any faces with which it leaves its phase are passed over, so its faces needn't be those that it has at other thicknesses.", "r²SCAN+rVV10": 4.04, "one-shot HSE06": 5.12, "HSE06": 4.95}], "agreement": {"margin": 0.05, "all methods": {"on_each_member's_sign": {"agree": 3, "disagree": 0}, "on_each_pair's_order": {"agree": 2, "disagree": 0, "too_close_to_tell": 1}}, "one-shot HSE06 against r²SCAN+rVV10": {"on_each_member's_sign": {"agree": 3, "disagree": 0}, "on_each_pair's_order": {"agree": 2, "disagree": 0, "too_close_to_tell": 1}, "mean_difference": 1.08, "mean_absolute_difference_as_percent_of_the_mean_size": 26.6, "mean_absolute_difference_in_changes_between_members_as_percent_of_their_mean_size": null}, "HSE06 against r²SCAN+rVV10": {"on_each_member's_sign": {"agree": 3, "disagree": 0}, "on_each_pair's_order": {"agree": 2, "disagree": 0, "too_close_to_tell": 1}, "mean_difference": 0.94, "mean_absolute_difference_as_percent_of_the_mean_size": 23.2, "mean_absolute_difference_in_changes_between_members_as_percent_of_their_mean_size": null}}}, {"quantity": "the vacuum's level beside the polarisation's negative face, over that beside its positive one, in eV", "methods_and_checks": ["Single points, in VASP unless another code is named, on r²SCAN+rVV10 structures that the learned potential PET-MAD searched, at 0 K with static nuclei. One-shot HSE06 is HSE06's energy and levels on r²SCAN+rVV10's orbitals, without self-consistency. It hasn't been checked against measurements. A search with twice the effort, from another seed, found a lower form, by over 0.02 J/m², in 0 of 40 bare films that keep their phase. The largest gain was 0.00 J/m², or 0% of their mean surface energy. The records give the forms so found, but a film with no such start may have missed as much."], "members": [{"member": "HfO2", "note": "A film that we count as having left this phase is 0.54 J/m² lower in r²SCAN+rVV10. Its faces have over 11 μC/cm² of uncancelled charge. Any faces with which it leaves its phase are passed over, so its faces needn't be those that it has at other thicknesses.", "r²SCAN+rVV10": 0.68, "r²SCAN": 0.68, "PBEsol": 0.62, "LDA": 0.61}, {"member": "ZrO2", "note": "It has left its phase, as it was cut.", "r²SCAN+rVV10": 0.0, "r²SCAN": 0.0, "PBEsol": 0.0, "LDA": 0.0}, {"member": "Hf0.5Zr0.5O2", "note": "A film that we count as having left this phase is 0.52 J/m² lower in r²SCAN+rVV10. Its faces have over 11 μC/cm² of uncancelled charge. Any faces with which it leaves its phase are passed over, so its faces needn't be those that it has at other thicknesses.", "r²SCAN+rVV10": 0.5, "r²SCAN": 0.5, "PBEsol": 0.45, "LDA": 0.45}], "agreement": {"margin": 0.05, "all methods": {"on_each_member's_sign": {"agree": 2, "disagree": 0, "too_close_to_tell": 1}, "on_each_pair's_order": {"agree": 3, "disagree": 0}}, "r²SCAN against r²SCAN+rVV10": {"on_each_member's_sign": {"agree": 2, "disagree": 0, "too_close_to_tell": 1}, "on_each_pair's_order": {"agree": 3, "disagree": 0}, "mean_difference": 0.0, "mean_absolute_difference_as_percent_of_the_mean_size": 0.0, "mean_absolute_difference_in_changes_between_members_as_percent_of_their_mean_size": 0.0}, "PBEsol against r²SCAN+rVV10": {"on_each_member's_sign": {"agree": 2, "disagree": 0, "too_close_to_tell": 1}, "on_each_pair's_order": {"agree": 3, "disagree": 0}, "mean_difference": -0.0367, "mean_absolute_difference_as_percent_of_the_mean_size": 9.3, "mean_absolute_difference_in_changes_between_members_as_percent_of_their_mean_size": 8.8}, "LDA against r²SCAN+rVV10": {"on_each_member's_sign": {"agree": 2, "disagree": 0, "too_close_to_tell": 1}, "on_each_pair's_order": {"agree": 3, "disagree": 0}, "mean_difference": -0.04, "mean_absolute_difference_as_percent_of_the_mean_size": 10.2, "mean_absolute_difference_in_changes_between_members_as_percent_of_their_mean_size": 10.3}}}, {"quantity": "the polar shift in the film's middle, as a percentage of the crystal's", "methods_and_checks": ["Single points, in VASP unless another code is named, on r²SCAN+rVV10 structures that the learned potential PET-MAD searched, at 0 K with static nuclei. One-shot HSE06 is HSE06's energy and levels on r²SCAN+rVV10's orbitals, without self-consistency. It hasn't been checked against measurements. A search with twice the effort, from another seed, found a lower form, by over 0.02 J/m², in 0 of 40 bare films that keep their phase. The largest gain was 0.00 J/m², or 0% of their mean surface energy. The records give the forms so found, but a film with no such start may have missed as much."], "members": [{"member": "HfO2", "note": "A film that we count as having left this phase is 0.54 J/m² lower in r²SCAN+rVV10. Its faces have over 11 μC/cm² of uncancelled charge. Any faces with which it leaves its phase are passed over, so its faces needn't be those that it has at other thicknesses.", "r²SCAN+rVV10": 51.0}, {"member": "ZrO2", "note": "It has left its phase, as it was cut."}, {"member": "Hf0.5Zr0.5O2", "note": "A film that we count as having left this phase is 0.52 J/m² lower in r²SCAN+rVV10. Its faces have over 11 μC/cm² of uncancelled charge. Any faces with which it leaves its phase are passed over, so its faces needn't be those that it has at other thicknesses.", "r²SCAN+rVV10": 47.0}]}]}